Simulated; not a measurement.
{"formula": "Zr2Cu2SnSiAs2", "space_group": "P-4m2", "property": "Bader charges", "method": {"name": "r²SCAN, with Bader's analysis of the density", "program": "our DFT code", "known_error": "In our tests on over 100 crystals, our DFT code's and VASP's mean charges of an element differed by 0.01 e in the median, and by about 0.3 e at most, in perchlorates, where our DFT code's match a calculation with all the electrons."}, "notes": ["A Bader charge is not an oxidation state: in a salt it's usually smaller, and in an alloy it also counts how the atoms share the space.", "Our own script averages the atoms' charges, and gives any maximum of the density on a bond between two like atoms of a non-metal or metalloid to those atoms.", "Electrons between the atoms, as in an electride, count as an atom's unless the density has a maximum there.", "The values leave out spin–orbit coupling.", "The remaining notes are on the crystal's structure and ground state.", "r²SCAN puts grey tin, the reference for Sn, about 0.1 eV per atom too far below white tin, the metal (against the real difference in Mehl et al., arXiv:2010.07168). So a metal's formation energy can be about 0.1 eV too high for each Sn atom, as our fit to measured intermetallics also finds, with a wide scatter. That changes its energy above the hull only where elemental Sn is a competing phase."], "structure": {"cell": {"a": 3.773, "c": 9.708}, "sites": [["Zr", "2g", 0, 0.5, 0.2657], ["Cu", "1a", 0, 0, 0], ["Cu", "1b", 0.5, 0.5, 0], ["Sn", "1c", 0.5, 0.5, 0.5], ["Si", "1d", 0, 0, 0.5], ["As", "2g", 0, 0.5, 0.8294]], "relaxed_in": "r²SCAN", "starting_structure": "a calculated one from the Open Quantum Materials Database"}, "values": {"mean_charges_e": {"Zr": 1.56, "Cu": 0.1, "Sn": -0.35, "Si": -0.75, "As": -1.11}, "mean_basin_volumes_Å3": {"Zr": 14.5, "Cu": 12.5, "Sn": 21.9, "Si": 19.8, "As": 21.2}}, "ground_state": {"method": "r²SCAN", "program": "our DFT code", "energy_above_hull_meV_per_atom": 111, "magnetic_order": "none"}, "run_times": {"this_property": ["Our DFT code, r²SCAN single point with Bader charges (8 atoms, 648 k-points): 52 s on 4 vCPUs (Intel Xeon)."]}}